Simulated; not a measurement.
{"formula": "Zn4P6N12S", "space_group": "I-43m", "property": "point defect", "of": {"defect": "S on N's site"}, "method": {"name": "HSE06 supercell at one k-point, with the atoms held where r²SCAN left them after a search in PBEsol, and corrected for its size", "program": "VASP 6.6.1, with our DFT code for the band gap and the permittivities, and pydefect 0.10.1 for the correction"}, "notes": ["Charges from +1 to −1 were calculated, in a supercell of 92 atoms whose images lie 11.6 Å apart. There, at one mean-value k-point, away from Γ, VASP relaxed eleven defect structures with PBEsol, and then, with r²SCAN, the best at each charge that the defect held. A relaxation stops, often at its first step in the second functional, once it is predicted to gain under 4 meV more in the first or 8 meV in the second, and that gain is counted. One that runs out of steps may have up to 50 meV left. The size correction (after Kumagai and Oba) uses a static permittivity of 8.1.", "Only the nearest neighbours are listed, so longer bonds may be left out.", "The remaining notes are on the crystal's structure and ground state.", "The gap in r²SCAN is typically 20 to 30% too narrow, by our tests."], "caution": "Some of these results are doubtful; see the notes after them.", "structure": {"cell": {"a": 8.176}, "sites": [["Zn", "8c", 0.1658, 0.1658, 0.1658], ["P", "12d", 0.25, 0.5, 0], ["N", "24g", 0.1401, 0.1401, 0.41], ["S", "2a", 0, 0, 0]], "relaxed_in": "r²SCAN", "starting_structure": "a calculated one from the Materials Project"}, "values": {"host_band_gap_eV": 5.83, "stable_charges": [1, -1], "transition_levels": [{"charges": "+1/-1", "above_valence_band_eV": 4.16, "below_conduction_band_eV": 1.67}]}, "ground_state": {"method": "r²SCAN", "program": "our DFT code", "energy_above_hull_meV_per_atom": 0, "magnetic_order": "none"}, "notes_on_the_results": {"notes": ["VASP then ran HSE06 on three of the defect's structures and on the perfect cell, with the atoms held. Those are the states that were stable in r²SCAN or might become so, and the hybrid hasn't tested any other charge. The valence-band top is the perfect cell's highest level, moved by r²SCAN's step from its k-point to the true top, and the gap of 5.8 eV is HSE06's by our DFT code.", "As the Fermi level rises through the gap, the defect's charge goes from +1 to −1. (+1/−1) lies 4.16 eV above the valence-band top and 1.67 eV below the conduction-band bottom. It takes more than one electron at once (negative U), and there the charge 0 lies 0.62 eV higher.", "Counting from the valence-band top, the study from r²SCAN's energies, in the same gap, has (+1/−1) at 4.17 eV.", "At a charge of +1, it has 2 P at 2.03 Å and 1 Zn at 2.34 Å, where N had 2 P at 1.63 Å and 1 Zn at 2.02 Å, and lies 0.3 Å off the site. At a charge of −1, it has 1 P at 1.93 Å and 1 Zn at 2.21 Å, where N had 2 P at 1.63 Å and 1 Zn at 2.02 Å (of which 1 P is now 2.85 Å away), and one P atom has moved 1.3 Å away from the defect's site.", "HSE06 often makes so wide a gap too narrow, by a few tenths of an eV or, in the widest, by over 2 eV, so levels may lie further from one edge or both than is given, and one just inside the true gap may be missed."], "on_the_method": {"known_error": "This sort of defect wasn't checked systematically, but donors' levels deeper than 0.1 eV were 0.3 eV from measured ones on average, and anion vacancies' 0.5 eV."}}, "run_times": {"this_property": ["Our DFT code, r²SCAN single point (23 atoms, 32 k-points): 10 s on 4 vCPUs (AMD EPYC).", "Our DFT code, HSE06 single point with band energies (23 atoms, 3×3×3 k-mesh, bands at 4 k-points): 62 s on 16 vCPUs (AMD EPYC).", "Our DFT code, r²SCAN single point with band energies (23 atoms, 4×4×4 k-mesh, bands at 4 k-points): 13 s on 4 vCPUs (AMD EPYC).", "Our DFT code, r²SCAN DFPT Γ-point phonons, permittivity and Born charges with their ground state (23 atoms, 32 k-points, further k-points of its own for the field's response): 43 s on 16 vCPUs (AMD EPYC).", "pydefect, finite-size charge corrections, 12 runs: 2 s each on 4 vCPUs, summing to 24 s.", "Its runs, timed or not, include those on the perfect crystal, and the semilocal search for the defect's structures."]}}